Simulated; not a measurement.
{"formula": "Rb2PuI2Cl4", "space_group": "C2/m", "property": "effective masses", "method": {"name": "r²SCAN+rVV10 without spin–orbit coupling or phonons, as the bare bands' conductivity masses, averaged over each edge's carriers at 300 K", "program": "The DFT code and BoltzTraP2 26.3.1"}, "notes": ["A carrier's mass is the harmonic mean over directions.", "The distance to the next band is the least at one k-point, among the states within 0.1 eV of the edge.", "The moments are held in their order, which a real crystal may have lost at 300 K. Another order, even of nearly the same energy, can halve or double a heavy mass.", "Values are capped at 50 mₑ. A heavier mass is only rough, and the interpolation's noise can make it far too light.", "In reality an actinide's 5f bands are much changed by spin–orbit coupling and by correlation, which are left out, so the figures for any edge that is made of them are only a rough guide.", "The remaining notes are on the crystal's structure and ground state.", "A partly filled 5f shell has several states in r²SCAN, and a calculation can end in one that is up to 0.1 eV per atom above the lowest, with another gap and another ranking of the magnetic orders. An order of the 5f electrons can distort a crystal far more here than it really does: in our tests it strained a cubic one by 3.5%.", "r²SCAN puts the filled 5f levels of plutonium too high and the empty ones too low, so the real gap may be much wider than r²SCAN's, as it was by 1.5 to 2 eV in our tests of three dioxides.", "r²SCAN+rVV10 can choose the wrong magnetic order, or give one to a crystal that really has none."], "caution": "Some of these results are doubtful; see the notes after them.", "structure": {"cell": {"a": 13.279, "b": 7.448, "c": 7.7, "beta": 123.29}, "sites": [["Rb", "4i", 0.2413, 0, 0.6933], ["Pu", "2a", 0, 0, 0], ["I", "4i", 0.2668, 0, 0.1953], ["Cl", "8j", 0.0373, 0.2405, 0.273]], "relaxed_in": "r²SCAN+rVV10", "starting_structure": "a calculated one from the Alexandria database"}, "values": {"electron_mass_mₑ": 20, "electron_masses_by_direction_mₑ": {"at 21° from the normal to the ab plane": 8.9, "along b": 29, "along [10−1]": "over 50"}, "electron_density_of_states_mass_mₑ": 10, "effective_density_of_conduction_states_at_300_K_per_cm3": 8.2e+20, "distance_to_the_next_conduction_band_of_its_spin_eV": 0.24, "hole_mass_mₑ": 3.6, "hole_masses_by_direction_mₑ": {"at 21° from the normal to the ab plane": 1.5, "along b": 5.7, "along [10−1]": "over 50"}, "hole_density_of_states_mass_mₑ": 4.3, "effective_density_of_valence_states_at_300_K_per_cm3": 2.2e+20, "distance_to_the_next_valence_band_of_its_spin_eV": 0.12}, "ground_state": {"method": "r²SCAN+rVV10", "program": "dft", "energy_above_hull_meV_per_atom": 55, "magnetic_order": "antiferromagnetic"}, "notes_on_the_results": {"notes": ["Electrons: 8.90 mₑ at 21° from the normal to the ab plane, 29.1 along b and 26000 along [10−1], with a harmonic mean of 20.4. Their density-of-states mass, with all bands and valleys, is 10.2 mₑ. At the edge's own wavevector, the next band of its spin lies 0.38 eV higher. Among the states within 0.1 eV of the edge, that vertical distance falls to about 0.24 eV.", "Holes: 1.51 mₑ at 21° from the normal to the ab plane, 5.69 along b and 190 along [10−1], with a harmonic mean of 3.55. Their density-of-states mass, with all bands and valleys, is 4.28 mₑ. At the edge's own wavevector, the next band of its spin lies 0.25 eV lower. Among the states within 0.1 eV of the edge, that vertical distance falls to about 0.12 eV.", "The gap of these bands, 0.89 eV, is well under HSE06's, 2.02, so their edges may be other states than the real ones, or have other shapes.", "The magnetic cell is twice as large as the crystal's primitive cell. That folds the bands, so the next band can be the same one, brought from another wavevector.", "The remaining notes are on the crystal's structure and ground state.", "The crystal's relaxation began in space group I4/mmm with 9 atoms in the primitive cell, and didn't keep that symmetry.", "The ground state's moments on plutonium are the spins alone, without the orbital moments that spin–orbit coupling brings. The real moments on plutonium, and their order, may be quite different, or they may vanish."], "on_the_method": {"known_error": "We have no test on magnets or on bands as narrow as its electrons' and holes', whose masses depend strongly on the functional, and whose real carriers often hop as small polarons."}}, "run_times": {"this_property": ["r²SCAN+rVV10 single point with band energies, 5 runs (18 atoms, 64 k-points, spin-polarised): from 1.7 min (bands at 32 k-points) to 9.1 min (bands at 320 k-points) on 16 vCPUs, summing to 23 min.", "BoltzTraP2, band interpolation and Boltzmann transport (18 atoms, 18 bands, 353 irreducible k-points): 6 s on 4 vCPUs (AMD EPYC).", "Together these used 6.0 vCPU-hours."]}}